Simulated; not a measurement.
{"material": "amorphous TiZrO₄ on 4H-SiC", "family": "amorphous insulators on GaN and silicon carbide", "design": {"channel": "4H-SiC", "host": "Zr", "guest": "Ti", "share": 0.5, "nitrogen": 0}, "what": "one cell of amorphous TiZrO₄", "formula": "Ti17Zr17O68", "method": "Quenched from the melt with the learned potential PET-MAD, which also gave the vibrations, and relaxed with its cell in r²SCAN (our DFT code). The gap with vibrations is from one snapshot, so its difference from the gap at rest is noisy. A gap is at Γ. It passes over one filled level for every 20 anions, and up to as many empty ones that are spread over fewer than ten atoms. The optical permittivity is from r²SCAN in VASP.", "check_against_measurements": {"summary": "Barriers for holes were compared with 18 photoemission values from three groups, mostly of simple oxides on GaN. A change of insulator within one group's values was 0.63 eV off, against 1.03 eV for predicting no change, but among the metal oxides alone it was hardly better than predicting no change. Barriers for electrons failed the same check (1.6 eV off, no better than no change), and oxynitrides, the interface's own dipole and the other properties are unchecked.", "properties": {"barrier for holes": {"bar": "missed, with an error in a change of 0.63 eV, where 0.5 was allowed and predicting no change gives 1.03", "least_change_taken_as_resolved": "0.65 eV"}}, "failed": {"barrier for electrons": "an error in a change of 1.63 eV, against a bar of 0.50 and 1.60 for predicting no change"}}, "caveats": ["The hybrid's gaps of these glasses can miss those of real films by about 2 eV either way. Silica's is 9.9 eV against a measured 8.9 (Afanas'ev and Stesmans, 2000), and MgO's barriers on GaN are 2.3 eV for holes and 0.1 for electrons, against a measured 1.2 and 2.8 (Supardan and colleagues, 2019)."], "caution": "Some of these results are doubtful; see the notes after them.", "quench_ps": 14.1, "partly_crystallised": false, "density_g_cm3": 4.074, "optical_permittivity_zz": 4.355, "gap_ev": {"r2scan": 3.688, "hse06": 4.893, "dielectric_dependent_pbe0": 5.466, "dielectric_dependent_pbe0_with_vibrations": 5.246}, "cations": {"Ti": {"anions_around": 5.294, "median_bond_angstrom": 1.895}, "Zr": {"anions_around": 6.294, "median_bond_angstrom": 2.136}}, "largest_force_left_ev_angstrom": 0.045, "structure_from_learned_potential": {"lattice_angstrom": [[11.149, 0.0, 0.0], [0.0, 11.149, 0.0], [0.0, 0.0, 11.149]], "sites_fractional": [["O", 0.919, 0.4589, 0.7965], ["Ti", 0.654, 0.0943, 0.2255], ["Ti", 0.9192, 0.7548, 0.3604], ["Ti", 0.6788, 0.4959, 0.4014], ["O", 0.0081, 0.8896, 0.6959], ["O", 0.066, 0.3964, 0.3634], ["O", 0.3018, 0.0453, 0.0144], ["Ti", 0.0406, 0.8876, 0.8597], ["Ti", 0.2899, 0.9697, 0.8654], ["Zr", 0.6918, 0.7126, 0.6077], ["O", 0.8384, 0.2354, 0.9305], ["O", 0.9404, 0.9098, 0.3986], ["Ti", 0.8519, 0.6941, 0.9008], ["Zr", 0.2356, 0.2351, 0.13], ["O", 0.2749, 0.867, 0.7129], ["O", 0.0052, 0.6969, 0.8234], ["O", 0.1837, 0.8419, 0.9339], ["O", 0.0742, 0.7429, 0.2879], ["Zr", 0.3203, 0.7615, 0.3991], ["O", 0.6231, 0.2098, 0.107], ["Zr", 0.6422, 0.7598, 0.2652], ["Ti", 0.8213, 0.5179, 0.159], ["O", 0.5412, 0.6724, 0.7154], ["O", 0.1572, 0.4801, 0.8889], ["O", 0.0815, 0.4576, 0.6282], ["O", 0.2734, 0.3398, 0.527], ["O", 0.6057, 0.0471, 0.8719], ["O", 0.1736, 0.6519, 0.6849], ["O", 0.0155, 0.2255, 0.7536], ["Ti", 0.4232, 0.6821, 0.0506], ["O", 0.6815, 0.5602, 0.24], ["O", 0.1703, 0.866, 0.4953], ["Zr", 0.5679, 0.0039, 0.4776], ["O", 0.9271, 0.5841, 0.2638], ["O", 0.6486, 0.0947, 0.6117], ["O", 0.9733, 0.7934, 0.0088], ["O", 0.6628, 0.4911, 0.8405], ["Ti", 0.1615, 0.2673, 0.4135], ["O", 0.1366, 0.0337, 0.8337], ["O", 0.8697, 0.3669, 0.1669], ["O", 0.3288, 0.8005, 0.1133], ["O", 0.5092, 0.3203, 0.6218], ["Zr", 0.9485, 0.3289, 0.6327], ["O", 0.7415, 0.0188, 0.0729], ["O", 0.982, 0.2331, 0.4879], ["O", 0.1817, 0.1008, 0.4757], ["Ti", 0.0049, 0.153, 0.8994], ["O", 0.4276, 0.1237, 0.5446], ["O", 0.7998, 0.136, 0.283], ["Ti", 0.263, 0.4808, 0.0234], ["O", 0.7731, 0.3266, 0.6816], ["O", 0.2362, 0.9077, 0.2676], ["Zr", 0.4401, 0.2793, 0.4375], ["O", 0.2919, 0.2963, 0.3156], ["O", 0.3535, 0.6848, 0.5553], ["O", 0.7456, 0.6941, 0.4164], ["O", 0.478, 0.733, 0.3255], ["O", 0.2317, 0.5883, 0.3908], ["O", 0.935, 0.0002, 0.9284], ["Ti", 0.3627, 0.9784, 0.1514], ["O", 0.4001, 0.9155, 0.4749], ["O", 0.0811, 0.1722, 0.2788], ["O", 0.537, 0.4188, 0.39], ["O", 0.6236, 0.8637, 0.571], ["O", 0.7961, 0.3893, 0.4095], ["Zr", 0.2485, 0.5188, 0.5656], ["Zr", 0.5972, 0.8967, 0.974], ["Zr", 0.549, 0.4778, 0.704], ["Zr", 0.9082, 0.2722, 0.3171], ["O", 0.8299, 0.5699, 0.0051], ["O", 0.5248, 0.9748, 0.1255], ["Ti", 0.0633, 0.5432, 0.7829], ["Zr", 0.536, 0.162, 0.7203], ["O", 0.3296, 0.3331, 0.0136], ["Ti", 0.081, 0.7786, 0.6083], ["O", 0.6443, 0.9384, 0.3212], ["Ti", 0.7749, 0.3749, 0.8336], ["O", 0.6527, 0.535, 0.5654], ["O", 0.3539, 0.6172, 0.9135], ["Ti", 0.876, 0.9104, 0.0872], ["O", 0.37, 0.511, 0.7016], ["O", 0.3716, 0.0707, 0.7561], ["Zr", 0.3686, 0.7076, 0.7504], ["O", 0.1658, 0.4088, 0.1461], ["O", 0.8213, 0.8058, 0.2082], ["O", 0.9738, 0.7011, 0.5156], ["O", 0.5786, 0.7379, 0.0865], ["O", 0.7889, 0.7062, 0.7521], ["O", 0.4402, 0.844, 0.8909], ["Zr", 0.091, 0.9913, 0.3437], ["O", 0.0931, 0.2009, 0.0185], ["O", 0.6187, 0.2687, 0.8529], ["O", 0.7625, 0.8231, 0.9566], ["Zr", 0.1392, 0.8004, 0.1162], ["Zr", 0.1081, 0.5452, 0.2612], ["Ti", 0.6888, 0.1635, 0.9682], ["O", 0.1519, 0.6242, 0.0994], ["O", 0.5594, 0.1572, 0.3524], ["O", 0.0196, 0.9523, 0.165], ["O", 0.3396, 0.1121, 0.2264], ["O", 0.3811, 0.5524, 0.1285], ["Zr", 0.2906, 0.005, 0.5863]]}, "structure_after_r2scan": {"lattice_angstrom": [[10.906, 0.123, -0.327], [0.123, 11.662, 0.235], [-0.327, 0.235, 11.08]], "sites_fractional": [["O", 0.9138, 0.4284, 0.802], ["Ti", 0.6596, 0.0942, 0.2431], ["Ti", 0.9221, 0.7584, 0.368], ["Ti", 0.6754, 0.4794, 0.3966], ["O", 0.0155, 0.8479, 0.7057], ["O", 0.0698, 0.3996, 0.3502], ["O", 0.3823, 0.9896, 0.9889], ["Ti", 0.0435, 0.9164, 0.8486], ["Ti", 0.3004, 0.9475, 0.8502], ["Zr", 0.6856, 0.7198, 0.6032], ["O", 0.8302, 0.2403, 0.9516], ["O", 0.9521, 0.9071, 0.3835], ["Ti", 0.8505, 0.7055, 0.9048], ["Zr", 0.2218, 0.2499, 0.133], ["O", 0.2741, 0.8521, 0.7061], ["O", 0.9951, 0.6367, 0.8739], ["O", 0.1852, 0.851, 0.9321], ["O", 0.1351, 0.7376, 0.2888], ["Zr", 0.3062, 0.7705, 0.3882], ["O", 0.6007, 0.1902, 0.1092], ["Zr", 0.6353, 0.7891, 0.2713], ["Ti", 0.8146, 0.5577, 0.1723], ["O", 0.5346, 0.6602, 0.6896], ["O", 0.1696, 0.4538, 0.8862], ["O", 0.0576, 0.4577, 0.6245], ["O", 0.2644, 0.343, 0.5271], ["O", 0.6013, 0.0483, 0.8832], ["O", 0.1663, 0.6349, 0.7091], ["O", 0.9685, 0.2151, 0.7409], ["Ti", 0.4213, 0.6799, 0.0544], ["O", 0.6853, 0.5889, 0.2686], ["O", 0.1723, 0.883, 0.4859], ["Zr", 0.5746, 0.0052, 0.4918], ["O", 0.9443, 0.6113, 0.267], ["O", 0.6541, 0.1001, 0.6233], ["O", 0.9707, 0.8105, 0.9862], ["O", 0.6464, 0.482, 0.8381], ["Ti", 0.1573, 0.2677, 0.4267], ["O", 0.1505, 0.0279, 0.806], ["O", 0.8394, 0.407, 0.1869], ["O", 0.3308, 0.7958, 0.1229], ["O", 0.4996, 0.3162, 0.6174], ["Zr", 0.9187, 0.3418, 0.6207], ["O", 0.751, 0.0268, 0.0885], ["O", 0.9929, 0.2466, 0.4908], ["O", 0.1801, 0.1023, 0.4683], ["Ti", 0.9755, 0.1705, 0.8983], ["O", 0.4274, 0.1218, 0.5427], ["O", 0.7981, 0.1601, 0.2925], ["Ti", 0.2746, 0.4791, 0.0233], ["O", 0.7365, 0.3551, 0.6744], ["O", 0.2483, 0.9278, 0.2675], ["Zr", 0.4396, 0.2721, 0.4377], ["O", 0.2905, 0.2707, 0.3203], ["O", 0.2925, 0.6982, 0.5559], ["O", 0.7682, 0.7394, 0.4291], ["O", 0.4847, 0.745, 0.3486], ["O", 0.2591, 0.5633, 0.389], ["O", 0.9313, 0.0191, 0.9147], ["Ti", 0.373, 0.97, 0.1546], ["O", 0.4066, 0.9161, 0.4748], ["O", 0.0649, 0.1814, 0.2709], ["O", 0.546, 0.3951, 0.3728], ["O", 0.6281, 0.8734, 0.6016], ["O", 0.8122, 0.3895, 0.4404], ["Zr", 0.2254, 0.5179, 0.5642], ["Zr", 0.576, 0.8959, 0.9769], ["Zr", 0.5562, 0.4714, 0.6781], ["Zr", 0.9104, 0.2905, 0.3167], ["O", 0.7987, 0.6001, 0.0143], ["O", 0.5425, 0.9416, 0.1628], ["Ti", 0.0555, 0.5233, 0.7929], ["Zr", 0.532, 0.1584, 0.7211], ["O", 0.339, 0.3379, 0.032], ["Ti", 0.119, 0.7727, 0.609], ["O", 0.6687, 0.9514, 0.3492], ["Ti", 0.7603, 0.3697, 0.8362], ["O", 0.6481, 0.5486, 0.5372], ["O", 0.3541, 0.6075, 0.9158], ["Ti", 0.8667, 0.9093, 0.0794], ["O", 0.3713, 0.5093, 0.6827], ["O", 0.3827, 0.0472, 0.7447], ["Zr", 0.3674, 0.6896, 0.7488], ["O", 0.1677, 0.4198, 0.1419], ["O", 0.8192, 0.8059, 0.2006], ["O", 0.02, 0.6966, 0.5025], ["O", 0.5752, 0.7389, 0.094], ["O", 0.7912, 0.6996, 0.7482], ["O", 0.4473, 0.8122, 0.8774], ["Zr", 0.0913, 0.0015, 0.3297], ["O", 0.1015, 0.2001, 0.0021], ["O", 0.6151, 0.2611, 0.8523], ["O", 0.7483, 0.8398, 0.953], ["Zr", 0.1381, 0.7942, 0.1079], ["Zr", 0.1269, 0.5493, 0.2575], ["Ti", 0.6785, 0.1581, 0.9793], ["O", 0.1486, 0.6285, 0.0885], ["O", 0.5547, 0.1501, 0.3559], ["O", 0.0213, 0.942, 0.1571], ["O", 0.3377, 0.114, 0.1704], ["O", 0.388, 0.5559, 0.1384], ["Zr", 0.2938, 0.9987, 0.5771]]}, "notes_on_the_results": {"known_limit": "Against 12 measured cases on GaN and SiC, ten of this method's conduction edges were within about 0.8 eV, as often high as low. MgO's was about 3 eV too low, and that of an oxide of Al and Ti 1.5 eV too high. So a change in the barrier for electrons between insulators was no better than predicting none. "}, "run_times": ["r²SCAN and HSE06 on the channel's crystal in our DFT code (8 atoms): 8 s on 16 vCPUs (Intel Xeon).", "melt, quench and vibrations of the glass with PET-MAD, 6 runs (102 atoms): 2,194 to 2,391 s each on 4 vCPUs (AMD EPYC).", "r²SCAN relaxation of the glass in our DFT code, 6 runs (102 atoms): 197 to 499 s each on 16 vCPUs (AMD EPYC, Intel Xeon).", "levels of the glass in our DFT code, once with HSE06 and twice with dielectric-dependent PBE0, 6 runs (102 atoms): 235 to 351 s each on 16 vCPUs (AMD EPYC, Intel Xeon).", "melt and quench of the insulator on the channel with PET-MAD, 10 runs (276 atoms): 618 to 2,165 s each on 16 vCPUs (AMD EPYC, Intel Xeon).", "r²SCAN relaxation of the stack in our DFT code, 10 runs (372 atoms): 172 to 647 s each on 16 vCPUs (AMD EPYC, Intel Xeon)."]}